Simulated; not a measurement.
{"formula": "GeAsP", "space_group": "P2_1", "property": "Seebeck coefficient against doping and temperature", "of": {"carriers": "holes"}, "method": {"name": "Boltzmann equation at a constant relaxation time, on HSE06's bands with spin–orbit coupling, as our own script fitted them to its levels and r²SCAN's", "program": "The DFT code and BoltzTraP2 26.3.1", "known_error": "In our only tests with gaps over 1 eV in r²SCAN, on three oxides and TiCoSb, whose gaps reach 2.2 eV, it fell short of all 14 measured coefficients, typically by a third."}, "notes": ["BoltzTraP2 interpolated the bands from 607 k-points that symmetry leaves distinct, and misses further points near the edges by about 3 meV.", "Each mass is that of one parabolic band with as many holes and the same conductivity or Seebeck coefficient.", "The values without an axis are for grains of all orientations side by side. In so low a symmetry the axes are the conductivity's principal ones, which are found anew at each doping and temperature.", "While one sign of carrier conducts, the coefficient depends on how the relaxation time changes with energy, and not on its length. The second set of values has scattering in proportion to the density of states, which in doped crystals missed measurements by more, nearly always falling short, and sometimes had the wrong sign.", "The highest power factor is sought among the dopings of 10¹⁷ to 10²¹ per cm³ that give the coefficient the carriers' own sign, and leave the Fermi level within 0.5 eV of the gap.", "Doping only moves the Fermi level in the static crystal's bands, which is crude at 10²¹ per cm³. Phonon drag and polarons are left out, and whether the crystal can be so doped or so heated isn't calculated."], "caution": "The crystal's structure or ground state is in some doubt; see the notes after the results.", "structure": {"cell": {"a": 5.103, "b": 5.104, "c": 5.177, "beta": 89.97}, "sites": [["Ge", "2a", 0.2452, 0, 0.0001], ["As", "2a", 0.4068, 0.6559, 0.2918], ["P", "2a", 0.0837, 0.3329, 0.2686]], "relaxed_in": "r²SCAN+rVV10", "starting_structure": "a calculated one from the Alexandria database"}, "values": {"net_doping_per_cm3": [1e+18, 1e+19, 1e+20, 1e+21], "seebeck_coefficient_microvolt_per_K": {"300 K": [510, 321, 164, 50], "600 K": [638, 441, 252, 95], "900 K": [698, 501, 306, 133]}, "seebeck_coefficient_with_scattering_by_density_of_states_microvolt_per_K": {"300 K": [368, 186, 78, 26], "600 K": [522, 328, 161, 54], "900 K": [604, 408, 223, 80]}, "seebeck_coefficient_by_axis_microvolt_per_K": {"best conducting": {"300 K": [511, 322, 166, 51], "600 K": [640, 443, 254, 96], "900 K": [699, 501, 306, 130]}, "second": {"300 K": [503, 314, 157, 47], "600 K": [628, 431, 243, 91], "900 K": [690, 493, 299, 130]}, "third": {"300 K": [516, 327, 171, 51], "600 K": [645, 448, 258, 100], "900 K": [707, 510, 316, 143]}}, "conductivity_over_relaxation_time_1e18_per_ohm_m_s": {"300 K": [0.067, 0.66, 6.3, 52], "600 K": [0.059, 0.59, 5.8, 50], "900 K": [0.054, 0.54, 5.3, 47]}, "conductivity_over_relaxation_time_by_axis_1e18_per_ohm_m_s": {"best conducting": {"300 K": [0.11, 1.0, 10, 86], "600 K": [0.095, 0.95, 9.3, 82], "900 K": [0.087, 0.87, 8.6, 76]}, "second": {"300 K": [0.058, 0.58, 5.3, 39], "600 K": [0.048, 0.48, 4.6, 37], "900 K": [0.042, 0.42, 4.1, 35]}, "third": {"300 K": [0.036, 0.36, 3.5, 31], "600 K": [0.034, 0.34, 3.4, 30], "900 K": [0.032, 0.32, 3.2, 30]}}, "undoped_seebeck_coefficient_microvolt_per_K": {"900 K": -218}, "undoped_seebeck_coefficient_with_scattering_by_density_of_states_microvolt_per_K": {"900 K": -597}, "undoped_seebeck_coefficient_by_axis_microvolt_per_K": {"best conducting": {"900 K": -47}, "second": {"900 K": -302}, "third": {"900 K": -406}}, "undoped_conductivity_over_relaxation_time_1e18_per_ohm_m_s": {"900 K": 0.0018}, "undoped_conductivity_over_relaxation_time_by_axis_1e18_per_ohm_m_s": {"best conducting": {"900 K": 0.0023}, "second": {"900 K": 0.0016}, "third": {"900 K": 0.0014}}, "undoped_carriers_of_each_sign_per_cm3": {"900 K": 1.2e+16}, "fermi_level_below_the_valence_band_top_eV": {"300 K": [-0.07, 0.0, 0.07, 0.24], "600 K": [-0.22, -0.1, 0.03, 0.23], "900 K": [-0.4, -0.22, -0.04, 0.2]}, "conductivity_mass_in_electron_masses": {"300 K": [0.42, 0.43, 0.45, 0.54], "600 K": [0.47, 0.48, 0.49, 0.57], "900 K": [0.52, 0.52, 0.53, 0.6]}, "seebeck_mass_in_electron_masses": {"300 K": [1.1, 1.2, 1.5, 1.7], "600 K": [1.5, 1.5, 1.6, 1.7], "900 K": [1.6, 1.6, 1.7, 1.7]}, "highest_power_factor_over_relaxation_time_1e10_W_per_m_K2_s": {"300 K": 19, "600 K": 50, "900 K": 83}, "doping_at_that_power_factor_per_cm3": {"300 K": 2e+20, "600 K": 5e+20, "900 K": 8e+20}, "seebeck_coefficient_at_that_power_factor_microvolt_per_K": {"300 K": 114, "600 K": 141, "900 K": 150}, "gap_of_these_bands_eV": 1.42}, "ground_state": {"method": "r²SCAN+rVV10", "program": "dft", "energy_above_hull_meV_per_atom": 23, "magnetic_order": "none"}, "notes_on_the_results": {"notes": ["The bands are r²SCAN's, corrected by a fit to HSE06's own levels at 62 k-points. Near the edges the fit misses a point that is left out of it by about 6 meV, on average.", "The bands have a gap of 1.42 eV, against a gap of 1.11 eV in r²SCAN with spin–orbit coupling.", "Within 0.3 eV of their top, the valence bands have maxima at a point near k = (0.29, 0, 0.03) (2 valleys, in one spin–orbit branch), at a point near k = (0.28, 0, 0.03) (2 valleys, in one spin–orbit branch, 0.02 eV lower), at a point near k = (0, 0.28, 0) (2 valleys, 0.05 eV lower) and at a point near k = (0.46, 0.42, 0.5) (2 valleys, in one spin–orbit branch, 0.06 eV lower). Here k is in the reciprocal axes of the conventional cell. Valleys with a barrier of under 15 meV between them count as one. Where the coupling parts the spins, a valley that is named for a point may lie beside it.", "The undoped values hang on the gap, and the coefficient above all on the assumption that electrons and holes have the same relaxation time. At 900 K they hold only for a perfect crystal, since a real one's defects can outnumber so few carriers. At 300 and 600 K the gap is too wide for the sums to give them.", "The remaining notes are on the crystal's structure and ground state.", "At its size, the gap in r²SCAN+rVV10 is typically 20 to 40% too narrow, by our tests, and can be under half the real one."]}, "run_times": {"this_property": ["r²SCAN single point, 2 runs (6 atoms): 9 s (90 k-points) and 12 s (250 k-points) on 4 vCPUs (AMD EPYC).", "r²SCAN single point with band energies, 3 runs (6 atoms, 90 k-points): from 10 s (bands at 54 k-points) to 15 s (bands at 135 k-points) on 4 vCPUs (AMD EPYC), summing to 39 s.", "r²SCAN+SOC single point with band energies, 6 runs (6 atoms, 90 k-points): from 7 s (bands at 14 k-points) to 19 s (bands at 133 k-points) on 16 vCPUs, summing to 92 s.", "r²SCAN+SOC single point with band energies (6 atoms, 90 k-points, bands at 5 k-points): 16 s on 4 vCPUs (AMD EPYC).", "Gaussian-process model of a hybrid's correction to the bands, 3 runs: 2 s each on 4 vCPUs, summing to 6 s.", "HSE06+SOC single point with band energies, 2 runs (6 atoms, 36 k-points, light settings): 44 s (bands at 20 k-points) and 83 s (bands at 28 k-points) on 16 vCPUs (AMD EPYC).", "BoltzTraP2, band interpolation and Boltzmann transport (6 atoms, 14 bands, 607 irreducible k-points): 8 s on 4 vCPUs (Intel Xeon).", "BoltzTraP2, band interpolation and search for valleys (6 atoms, 14 bands, 607 irreducible k-points): 5 s on 4 vCPUs (Intel Xeon).", "Together these used 65 vCPU-minutes."]}}